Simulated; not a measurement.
{"material": "amorphous SiO₂/largely crystalline HfO₂ with an oxide layer of 75% V and 25% Y", "family": "dipole layers between amorphous silica and largely crystalline hafnia", "design": {"dopant": "V", "codopant": "Y", "share": 25}, "added_cations_1e14_per_cm2": {"V": 5.44, "Y": 1.81}, "method": "Learned potentials made this structure. NEP89 quenched the two films, and PET-MAD relaxed them, and then, with every mass set to 25 u, melted the middle of the stack at 5000 K, held it at 3200 K for 4.5 ps, cooled it to 1400 K in 9 ps and then to 100 K, and relaxed it. r²SCAN at 500 eV (PAW, Γ point, dipole correction) then relaxed it for up to 12 steps, towards 0.12 eV/Å. Atoms tagged 0 stayed where the potentials put them, and those tagged 2 moved as one body. The undoped stacks' and crystalline oxides' values were calculated beforehand in the DFT code, with the same PAW files. A threshold shift is the vacuum step of a blank, which is the same stack with a layer of HfO₂, less this stack's.", "check_against_measurements": "This method missed its check: for six elements, differences between mean shifts were 0.32 V off, where 0.25 was allowed and predicting no change gives 0.44. That supports a large change's direction, and not its size. The other quantities are unchecked. No measured shift was compared for V. Measured with Y alone, in other stacks: −0.14 V for 0.1 nm of its oxide, and −0.22 V for 0.7 nm (Zheng et al., IEEE Transactions on Electron Devices, 2022).", "limits": "There is no silicon channel, gate metal or fixed charge, and the layer was put at the interface by hand. The potentials have no explicit long-range electrostatics. PET-MAD's energies favour large dipoles more than r²SCAN's do, so it probably exaggerates differences between layers. The slab's free faces can set its gap. The melt's height is fixed by an assumed volume for each oxide, which the added thickness mostly repeats.", "note": "This is one small glass. Its step scatters from glass to glass by 0.6 to 1.2 V, depending on the layer, so only the mean of many is a prediction. A state's shares are as the DFT code divides it among the atoms, and another division would give other shares.", "zero_of_the_shifts": "The blank only adds HfO₂ to HfO₂, which should shift nothing, yet its vacuum step lies 0.26 ± 0.05 V from that of the stack with no layer, for an unknown cause. So the zero of these shifts is unsure by about that much, and those from the blank were mostly more negative than the measured ones.", "threshold_shift_of_all_cells_V": {"mean": -0.318, "standard_error": 0.074, "cells": 126, "mean_from_the_stack_with_no_layer": -0.05}, "r2SCAN": {"vacuum_step_hafnia_less_silica_eV": -1.333, "slab_gap_eV": 1.9, "highest_filled_state_shares": {"Si": 0.01, "O": 0.93, "Hf": 0.03, "V": 0.03, "Y": 0.01}, "lowest_empty_state_shares": {"Si": 0.0, "O": 0.27, "Hf": 0.02, "V": 0.7, "Y": 0.0}, "threshold_shift_V": -0.175, "largest_force_left_eV_per_angstrom": 0.115, "dopants": {"V": {"effective_coordination_number": 3.94, "oxygen_bond_angstrom": 1.726, "share_of_its_oxygens_on_Si": 0.25, "share_of_its_oxygens_on_Hf": 0.62}, "Y": {"effective_coordination_number": 4.52, "oxygen_bond_angstrom": 2.208, "share_of_its_oxygens_on_Si": 0.2, "share_of_its_oxygens_on_Hf": 0.4}}, "Si_O_Si_bridges": 43, "oxygens_on_one_Si": 10, "O_O_bonds": 0}, "structure_from_the_learned_potentials": {"cell_angstrom": [10.5, 10.5, 30.0], "elements": "Si O O O O O O Si O Si O O Si O Si Si O O O O O O O Si O Si Si Si O Si O O Si O Si O O O Si Si O O O O O O Si Si O O O O O O Si Si O O O O O Si Si O O O O Si O Si O Si O Hf Hf O Hf Hf Hf O O Hf Hf O O Hf Hf O Hf O O O O O O O Hf O Hf Hf O O O Hf O O O O O O Hf O O Hf O O O Hf O O O Hf O O O Hf O Hf O O O O O O O Hf Hf O Hf Hf O O O O V O O O O Y V O O V O V O O V O O O V O O O O Y O O", "tags": "00010101010100010110011010101001110000010110100111100011001011001011111012222121222122121121212221111221221122111111122222211221112121211221211111111111111111111111111111", "positions_angstrom": [[4.192, 7.309, 6.323], [10.113, 2.678, 6.999], [5.676, 0.878, 5.201], [3.328, 4.601, 13.143], [7.445, 2.252, 6.707], [4.138, 10.08, 11.63], [2.158, 2.069, 6.478], [5.688, 9.77, 11.164], [2.629, 6.923, 6.096], [0.974, 2.208, 12.322], [1.363, 6.406, 8.424], [2.114, 9.033, 13.067], [7.486, 5.762, 8.658], [6.693, 7.176, 8.545], [5.198, 10.013, 6.02], [8.19, 0.322, 9.813], [8.448, 8.192, 6.457], [7.59, 5.361, 10.197], [0.292, 8.102, 11.535], [10.499, 6.681, 6.056], [5.989, 3.708, 5.334], [3.385, 3.025, 10.777], [2.619, 8.081, 10.517], [3.377, 1.341, 7.274], [8.292, 7.884, 10.97], [1.363, 6.176, 6.796], [9.398, 1.366, 14.362], [5.959, 2.256, 6.084], [6.322, 9.203, 12.61], [1.162, 3.162, 7.16], [6.44, 9.789, 7.042], [7.906, 1.178, 13.869], [2.414, 6.586, 9.795], [9.22, 10.4, 10.977], [8.837, 1.728, 7.304], [5.156, 6.067, 5.964], [8.263, 9.516, 8.86], [6.666, 4.734, 7.704], [5.213, 7.354, 9.162], [0.514, 5.366, 12.034], [4.788, 8.552, 5.417], [5.016, 2.487, 12.898], [4.086, 6.216, 9.76], [4.737, 2.256, 7.184], [6.67, 0.389, 10.521], [1.644, 3.34, 8.715], [6.424, 5.077, 6.11], [5.845, 7.633, 13.024], [2.668, 4.62, 19.102], [2.439, 2.093, 12.975], [0.538, 3.789, 12.374], [8.926, 6.031, 7.974], [8.643, 1.626, 8.912], [3.774, 10.405, 6.69], [3.616, 3.129, 12.46], [8.054, 6.341, 11.411], [4.245, 7.67, 7.921], [7.83, 5.786, 5.609], [5.488, 8.527, 10.195], [1.404, 4.589, 6.473], [1.01, 6.293, 13.332], [9.404, 8.908, 11.585], [8.938, 6.659, 6.464], [8.978, 0.225, 6.692], [9.791, 0.389, 15.612], [2.813, 1.052, 8.771], [1.541, 5.658, 10.818], [2.299, 2.285, 9.793], [1.102, 1.739, 10.759], [3.218, 8.694, 11.902], [6.753, 6.463, 12.38], [8.029, 9.513, 7.25], [7.653, 1.466, 20.546], [9.578, 1.516, 24.372], [4.33, 9.349, 23.271], [0.832, 7.91, 24.795], [6.079, 1.514, 24.372], [2.662, 5.912, 20.764], [9.578, 6.765, 24.371], [4.401, 9.572, 21.178], [2.58, 8.232, 22.978], [7.828, 9.352, 23.274], [2.58, 6.762, 24.368], [6.181, 2.886, 18.716], [0.826, 5.469, 24.738], [0.829, 4.098, 23.269], [0.934, 8.523, 19.264], [7.824, 5.472, 24.744], [4.213, 3.157, 19.49], [0.953, 8.7, 17.23], [7.83, 2.664, 24.798], [3.721, 5.251, 16.558], [6.08, 2.984, 22.983], [1.022, 7.092, 20.802], [7.831, 7.913, 24.799], [4.329, 7.91, 24.797], [7.828, 4.102, 23.272], [2.533, 3.302, 15.356], [6.112, 0.071, 20.631], [9.662, 9.356, 16.769], [6.013, 0.031, 18.551], [2.58, 2.982, 22.977], [4.327, 2.661, 24.796], [2.854, 0.28, 20.618], [7.824, 0.222, 24.747], [9.567, 0.262, 22.787], [4.332, 4.303, 21.164], [2.62, 9.774, 18.948], [0.832, 2.66, 24.796], [2.575, 0.258, 22.786], [2.441, 5.452, 14.789], [7.642, 6.873, 20.605], [0.827, 9.861, 20.99], [0.916, 3.45, 19.494], [5.987, 1.646, 16.107], [5.22, 5.275, 18.857], [9.655, 4.604, 19.461], [0.83, 9.348, 23.27], [9.578, 8.236, 22.983], [6.075, 0.261, 22.786], [0.826, 0.219, 24.739], [4.329, 4.099, 23.27], [2.576, 5.508, 22.785], [7.838, 9.534, 21.14], [9.404, 9.005, 13.21], [6.08, 6.762, 24.371], [6.073, 5.511, 22.785], [6.008, 5.846, 20.762], [4.63, 1.498, 20.539], [7.49, 4.225, 20.989], [4.33, 0.219, 24.742], [9.693, 2.894, 14.929], [6.08, 8.235, 22.983], [4.346, 6.912, 20.908], [9.567, 5.512, 22.786], [8.188, 3.125, 19.462], [9.521, 6.262, 20.533], [9.579, 2.986, 22.983], [2.58, 1.512, 24.369], [9.382, 0.26, 20.585], [4.329, 5.468, 24.741], [5.183, 9.638, 15.563], [9.818, 7.371, 18.957], [1.05, 4.423, 21.204], [6.51, 1.461, 17.68], [2.496, 0.6, 15.988], [8.159, 1.578, 17.794], [2.728, 7.089, 18.566], [0.613, 5.154, 15.83], [5.864, 0.976, 14.061], [10.198, 3.801, 16.308], [3.71, 2.4, 17.635], [4.287, 7.623, 12.588], [2.431, 2.179, 16.556], [9.976, 2.105, 19.955], [6.081, 8.328, 16.066], [2.322, 2.119, 19.958], [5.032, 7.575, 17.258], [4.012, 6.122, 17.913], [0.132, 8.283, 15.026], [10.456, 1.27, 13.128], [2.868, 7.294, 15.263], [0.575, 8.162, 13.435], [8.873, 4.119, 17.195], [9.419, 5.701, 11.955], [9.814, 9.96, 18.765], [7.679, 8.72, 16.517], [2.99, 8.992, 16.645], [0.844, 2.816, 17.392], [6.112, 7.372, 14.613]]}, "structure_after_r2SCAN": {"cell_angstrom": [10.5, 10.5, 30.0], "elements": "Si O O O O O O Si O Si O O Si O Si Si O O O O O O O Si O Si Si Si O Si O O Si O Si O O O Si Si O O O O O O Si Si O O O O O O Si Si O O O O O Si Si O O O O Si O Si O Si O Hf Hf O Hf Hf Hf O O Hf Hf O O Hf Hf O Hf O O O O O O O Hf O Hf Hf O O O Hf O O O O O O Hf O O Hf O O O Hf O O O Hf O O O Hf O Hf O O O O O O O Hf Hf O Hf Hf O O O O V O O O O Y V O O V O V O O V O O O V O O O O Y O O", "tags": "00010101010100010110011010101001110000010110100111100011001011001011111012222121222122121121212221111221221122111111122222211221112121211221211111111111111111111111111111", "positions_angstrom": [[4.192, 7.309, 6.323], [10.113, 2.678, 6.999], [5.676, 0.878, 5.201], [3.504, 4.68, 12.981], [7.445, 2.252, 6.707], [4.134, 10.091, 11.584], [2.158, 2.069, 6.478], [5.683, 9.798, 11.122], [2.629, 6.923, 6.096], [1.101, 2.202, 12.343], [1.363, 6.406, 8.424], [2.154, 9.032, 13.06], [7.486, 5.762, 8.658], [6.693, 7.176, 8.545], [5.198, 10.013, 6.02], [8.185, 0.324, 9.814], [8.448, 8.192, 6.457], [7.64, 5.33, 10.182], [0.335, 8.149, 11.524], [10.499, 6.681, 6.056], [5.989, 3.708, 5.334], [3.456, 3.039, 10.699], [2.635, 8.054, 10.52], [3.377, 1.341, 7.274], [8.357, 7.851, 10.935], [1.363, 6.176, 6.796], [9.616, 1.265, 14.383], [5.959, 2.256, 6.084], [6.377, 9.23, 12.534], [1.162, 3.162, 7.16], [6.44, 9.789, 7.042], [8.14, 1.227, 13.81], [2.428, 6.568, 9.788], [9.18, 10.392, 11.011], [8.837, 1.728, 7.304], [5.156, 6.067, 5.964], [8.263, 9.516, 8.86], [6.666, 4.734, 7.704], [5.213, 7.354, 9.162], [0.558, 5.329, 12.022], [4.788, 8.552, 5.417], [5.165, 2.531, 12.776], [4.1, 6.206, 9.754], [4.737, 2.256, 7.184], [6.653, 0.423, 10.475], [1.644, 3.34, 8.715], [6.424, 5.077, 6.11], [5.92, 7.669, 12.968], [3.224, 4.93, 18.946], [2.586, 2.18, 12.953], [0.584, 3.763, 12.402], [8.926, 6.031, 7.974], [8.643, 1.626, 8.912], [3.774, 10.405, 6.69], [3.76, 3.176, 12.359], [8.103, 6.316, 11.388], [4.245, 7.67, 7.921], [7.83, 5.786, 5.609], [5.493, 8.552, 10.157], [1.404, 4.589, 6.473], [1.122, 6.295, 13.265], [9.413, 8.899, 11.601], [8.938, 6.659, 6.464], [8.978, 0.225, 6.692], [9.904, 0.225, 15.592], [2.813, 1.052, 8.771], [1.554, 5.615, 10.784], [2.331, 2.292, 9.776], [1.179, 1.737, 10.78], [3.251, 8.698, 11.885], [6.772, 6.466, 12.306], [8.029, 9.513, 7.25], [8.204, 1.755, 20.365], [10.16, 1.848, 24.215], [4.913, 9.681, 23.114], [1.414, 8.242, 24.638], [6.662, 1.846, 24.215], [3.141, 6.248, 20.624], [10.16, 7.097, 24.214], [4.968, 9.859, 21.025], [3.162, 8.564, 22.821], [8.41, 9.684, 23.117], [3.162, 7.094, 24.211], [6.713, 3.131, 18.563], [1.408, 5.801, 24.58], [1.412, 4.43, 23.112], [1.478, 8.854, 19.118], [8.406, 5.804, 24.587], [4.784, 3.421, 19.364], [1.432, 9.003, 17.068], [8.413, 2.996, 24.641], [4.049, 5.441, 16.435], [6.662, 3.316, 22.826], [1.459, 7.398, 20.626], [8.413, 8.245, 24.642], [4.911, 8.242, 24.64], [8.41, 4.434, 23.115], [2.99, 3.462, 15.262], [6.688, 0.34, 20.482], [10.0, 9.224, 16.826], [6.553, 0.248, 18.424], [3.162, 3.314, 22.82], [4.91, 2.993, 24.64], [3.421, 0.564, 20.47], [8.407, 0.554, 24.59], [10.15, 0.595, 22.63], [4.901, 4.597, 21.006], [3.141, 10.05, 18.802], [1.414, 2.992, 24.639], [3.157, 0.59, 22.629], [2.713, 5.557, 14.646], [8.132, 7.197, 20.336], [1.411, 10.172, 20.861], [1.466, 3.715, 19.365], [6.418, 1.884, 16.011], [5.717, 5.502, 18.666], [10.257, 4.908, 19.257], [1.412, 9.68, 23.113], [10.16, 8.568, 22.826], [6.657, 0.593, 22.63], [1.408, 0.551, 24.582], [4.912, 4.431, 23.113], [3.158, 5.84, 22.628], [8.418, 9.833, 21.003], [9.427, 8.918, 13.236], [6.662, 7.094, 24.214], [6.656, 5.843, 22.628], [6.52, 6.134, 20.571], [5.201, 1.768, 20.385], [8.078, 4.567, 20.781], [4.912, 0.551, 24.585], [10.017, 2.766, 15.001], [6.663, 8.567, 22.826], [4.859, 7.193, 20.698], [10.149, 5.844, 22.629], [8.731, 3.415, 19.271], [9.998, 6.576, 20.273], [10.161, 3.318, 22.826], [3.162, 1.845, 24.212], [9.943, 0.575, 20.46], [4.911, 5.8, 24.584], [5.621, 9.786, 15.483], [10.31, 7.666, 18.646], [1.649, 4.712, 21.049], [7.028, 1.681, 17.551], [3.05, 0.783, 15.855], [8.675, 1.773, 17.636], [3.123, 7.348, 18.453], [0.901, 5.144, 15.674], [6.1, 1.119, 14.029], [10.534, 3.813, 16.253], [4.17, 2.634, 17.542], [4.35, 7.653, 12.566], [2.912, 2.341, 16.458], [10.518, 2.416, 19.813], [6.427, 8.394, 15.976], [2.886, 2.42, 19.869], [5.328, 7.744, 17.138], [4.333, 6.223, 17.836], [0.266, 8.156, 15.033], [10.686, 1.17, 13.161], [3.133, 7.38, 15.112], [0.635, 8.128, 13.409], [9.23, 4.227, 17.166], [9.464, 5.688, 11.971], [10.316, 10.185, 18.705], [8.013, 8.58, 16.517], [3.428, 9.11, 16.446], [1.304, 2.967, 17.295], [6.289, 7.423, 14.537]]}, "run_times": ["melt and quench of 2 cells with the learned potential PET-MAD, 64 runs (170 atoms): 2,615 to 6,395 s each on 4 vCPUs (AMD EPYC, Intel Xeon).", "r²SCAN relaxation, 128 runs (170 atoms): 99 to 728 s each on 16 vCPUs (AMD EPYC, Intel Xeon).", "HSE06 single point, 4 runs (170 atoms): 606 to 1,028 s each on 16 vCPUs (AMD EPYC, Intel Xeon)."]}